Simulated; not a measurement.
{"formula": "LaAuOSe", "space_group": "Cmme", "property": "Bader charges", "method": {"name": "r²SCAN, with Bader's analysis of the density", "program": "our DFT code", "known_error": "In our tests on over 100 crystals, our DFT code's and VASP's mean charges of an element differed by 0.01 e in the median, and by about 0.3 e at most, in perchlorates, where our DFT code's match a calculation with all the electrons."}, "notes": ["A Bader charge is not an oxidation state: in a salt it's usually smaller, and in an alloy it also counts how the atoms share the space.", "Our own script averages the atoms' charges, and gives any maximum of the density on a bond between two like atoms of a non-metal or metalloid to those atoms.", "The values leave out spin–orbit coupling.", "The remaining notes are on the crystal's structure and ground state.", "In our tests on compounds of Rh, Ir, Pd, Pt or Au with oxygen or a halogen, the gap in r²SCAN was typically 30 to 50% narrower than HSE06's, which may itself be too wide."], "structure": {"cell": {"a": 5.89, "b": 5.915, "c": 9.538}, "sites": [["La", "4g", 0, 0.25, 0.3747], ["Au", "4e", 0.25, 0.25, 0], ["O", "4b", 0.25, 0, 0.5], ["Se", "4g", 0, 0.25, 0.7895]], "relaxed_in": "r²SCAN", "starting_structure": "a calculated one from the Open Quantum Materials Database"}, "values": {"mean_charges_e": {"La": 2.06, "Au": 0.01, "O": -1.35, "Se": -0.72}, "mean_basin_volumes_Å3": {"La": 19.8, "Au": 22.6, "O": 13.4, "Se": 27.4}}, "ground_state": {"method": "r²SCAN", "program": "our DFT code", "energy_above_hull_meV_per_atom": 0, "magnetic_order": "none"}, "run_times": {"this_property": ["Our DFT code, r²SCAN single point with Bader charges (8 atoms, 256 k-points): 21 s on 4 vCPUs (AMD EPYC)."]}}